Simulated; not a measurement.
{"formula": "Sr2MgBiSb", "space_group": "Cmc2_1", "property": "point defect", "of": {"defect": "Sb on Bi's site"}, "method": {"name": "HSE06 supercell at one k-point, with the atoms held where r²SCAN+rVV10 left them after a search in PBEsol, and corrected for its size", "program": "VASP 6.6.1, with our DFT code for the band gap and the permittivities, and pydefect 0.10.1 for the correction"}, "notes": ["Charges from +2 to −2 were calculated, in a supercell of 50 atoms whose images lie 12.2 Å apart. There, at one mean-value k-point, away from Γ, VASP relaxed 15 defect structures with PBEsol, and then, with r²SCAN+rVV10, the best at each charge that the defect held. A relaxation stops, often at its first step in the second functional, once it is predicted to gain under 4 meV more in the first or 8 meV in the second, and that gain is counted. One that runs out of steps may have up to 50 meV left. The size correction (after Kumagai and Oba) uses a static permittivity of 14.9 to 15.8 by axis.", "An electron that might trap itself beside it wasn't sought. Only the nearest neighbours are listed, so longer bonds may be left out.", "The remaining notes are on the crystal's structure and ground state.", "Without spin–orbit coupling, the gap in r²SCAN+rVV10 of a compound of Pb, Bi or Po can be far wider than the real one, as it is in PbTe and Bi₂Te₃.", "With spin–orbit coupling a gap in r²SCAN+rVV10 is usually too narrow, so it needn't be nearer the real one than the gap without."], "values": {"host_band_gap_eV": 1.18, "stable_charges": [0], "transition_levels": []}, "structure": {"cell": {"a": 4.822, "b": 18.128, "c": 7.845}, "sites": [["Sr", "4a", 0, 0.0262, 0], ["Sr", "4a", 0, 0.1993, 0.3149], ["Mg", "4a", 0, 0.4051, 0.1557], ["Bi", "4a", 0, 0.173, 0.7501], ["Sb", "4a", 0, 0.4371, 0.7875]], "relaxed_in": "r²SCAN+rVV10", "starting_structure": "a calculated one from the Open Quantum Materials Database"}, "ground_state": {"method": "r²SCAN+rVV10", "program": "our DFT code", "energy_above_hull_meV_per_atom": 0, "magnetic_order": "none"}, "notes_on_the_results": {"notes": ["VASP then ran HSE06 on one of the defect's structures and on the perfect cell, with the atoms held. Those are the states that were stable in r²SCAN or might become so, and the hybrid hasn't tested any other charge. The valence-band top is the perfect cell's highest level, moved by r²SCAN's step from its k-point to the true top, and the gap of 1.2 eV is HSE06's by our DFT code. These values leave out spin–orbit coupling, which narrows the ground state's gap by 0.34 eV.", "The defect is neutral at every Fermi level, with no level found in the gap. No positive state was found to be stable in the gap. No negative state was found to be stable in the gap.", "Counting from the valence-band top, the study from r²SCAN+rVV10's energies, in the same gap, has no level in the gap.", "At a charge of 0, it has 2 Mg at 2.84 Å and 4 Sr at 3.27 to 3.38 Å, where Bi had 2 Mg at 2.89 Å and 4 Sr at 3.31 to 3.45 Å."], "on_the_method": {"known_error": "This sort of defect wasn't checked systematically, but donors' levels deeper than 0.1 eV were 0.3 eV from measured ones on average, and anion vacancies' 0.5 eV."}}, "run_times": {"this_property": ["Our DFT code, r²SCAN single point, 2 runs (10 atoms): 14 s (36 k-points) and 28 s (144 k-points) on 4 vCPUs (AMD EPYC).", "Our DFT code, r²SCAN single point with band energies, 2 runs (10 atoms, 36 k-points): 17 s (bands at 17 k-points) and 34 s (bands at 62 k-points) on 4 vCPUs (AMD EPYC).", "Our DFT code, HSE06 single point with band energies (10 atoms, 48 k-points, bands at 1 k-point): 2.0 min on 16 vCPUs (AMD EPYC).", "Our DFT code, r²SCAN single point with band energies (10 atoms, 48 k-points, bands at 4 k-points): 8 s on 4 vCPUs (AMD EPYC).", "Our DFT code, r²SCAN DFPT Γ-point phonons, permittivity and Born charges with their ground state (10 atoms, 80 k-points, 270-point k-mesh for the density and further k-points of its own for the field's response): 1.7 min on 16 vCPUs (AMD EPYC).", "pydefect, finite-size charge corrections, 12 runs: 2 to 3 s each on 4 vCPUs, summing to 25 s.", "Its runs, timed or not, include those on the perfect crystal, and the semilocal search for the defect's structures."]}}